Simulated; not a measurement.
{"formula": "Ni2TiSi", "space_group": "P6_3/mmc", "property": "band gap", "method": {"name": "HSE06, without phonons or spin–orbit coupling", "program": "dft", "known_error": "In our tests HSE06 closed several narrow gaps, of up to 0.3 eV, and an optical one of 0.75 eV. A zero can also be false where the real crystal has a lower symmetry."}, "structure": {"cell": {"a": 3.864, "c": 7.641}, "sites": [["Ni", "4f", "1/3", "2/3", 0.584], ["Ti", "2c", "1/3", "2/3", 0.25], ["Si", "2a", 0, 0, 0]], "relaxed_in": "r²SCAN", "starting_structure": "a calculated one from the Alexandria database"}, "values": {"band_gap_eV": 0.0}, "ground_state": {"method": "r²SCAN", "program": "dft", "energy_above_hull_meV_per_atom": 43, "band_gap_eV": 0.0, "magnetic_order": "none"}, "run_times": {"this_property": ["HSE06 single point with band energies (8 atoms, 196 k-points, bands at 6 k-points): 31 s on 16 vCPUs (AMD EPYC)."]}}